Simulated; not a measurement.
{"formula": "Y3Ru2Zn3", "space_group": "Cmcm", "property": "electric field gradients and quadrupole couplings", "method": {"name": "r²SCAN", "program": "dft", "known_error": "In our tests on 74 crystals, 83 quadrupole couplings of various elements lay typically 10% from the measured ones, and within 25% four times in five, though small ones can be far off."}, "notes": ["The gradients are for atoms at rest. Vzz is the tensor's principal value of largest size. A coupling is the size of eQVzz/h, for the isotope's tabulated quadrupole moment Q (Stone, IAEA, INDC(NDS)-0833, 2021). A site's number counts its element's sites in the structure's order."], "caution": "Some of these results are doubtful; see the notes after them.", "values": {"sites": {"Y1": {"Vzz_1e21_V_per_m2": 7.43, "asymmetry": 0.36}, "Y2": {"Vzz_1e21_V_per_m2": -3.53, "asymmetry": 0.32}, "Ru": {"Vzz_1e21_V_per_m2": 5.01, "asymmetry": 0.65, "isotope": "101Ru", "quadrupole_coupling_size_MHz": 55.7, "highest_NQR_line_MHz": 15.6}, "Zn1": {"Vzz_1e21_V_per_m2": -7.45, "asymmetry": 0.04, "Vzz_axis": "along c", "isotope": "67Zn", "quadrupole_coupling_size_MHz": 22.0, "highest_NQR_line_MHz": 6.59}, "Zn2": {"Vzz_1e21_V_per_m2": -3.59, "asymmetry": 0.52, "Vzz_axis": "along a", "isotope": "67Zn", "quadrupole_coupling_size_MHz": 10.6, "highest_NQR_line_MHz": 3.03}}}, "structure": {"cell": {"a": 4.389, "b": 9.898, "c": 14.762}, "sites": [["Y", "4c", 0, 0.1228, 0.25], ["Y", "8f", 0, 0.4092, 0.1029], ["Ru", "8f", 0, 0.2882, 0.5941], ["Zn", "4c", 0, 0.8169, 0.25], ["Zn", "8f", 0, 0.1161, 0.0414]], "relaxed_in": "r²SCAN", "starting_structure": "a calculated one from the Alexandria database"}, "ground_state": {"method": "r²SCAN", "program": "dft", "energy_above_hull_meV_per_atom": 48, "magnetic_order": "none"}, "notes_on_the_results": {"notes": ["At Y1, Y2 and Ru, a coarser mesh of k-points may change the gradient by up to a quarter, or by 0.04 × 10²¹ V/m² where it is small."]}, "run_times": {"this_property": ["r²SCAN single point with electric field gradients, 2 runs (16 atoms): 15 s (324 k-points) and 20 s (720 k-points) on 16 vCPUs (AMD EPYC)."]}}